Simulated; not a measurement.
{"formula": "RbNa2B6O10Br", "space_group": "Pnma", "property": "orbital make-up of the electronic states", "method": {"name": "r²SCAN, with Löwdin's projections of the states", "program": "our DFT code", "known_error": "In our tests on 61 crystals, our DFT code and VASP agreed within 0.05 eV on a centre and 1 point on a share nine times in ten, but another choice of orbitals often changes a share by 10 to 60% of itself, and typically moves a centre by 0.1 eV, or by 0.3 for an early metal's d and 0.7 for a metal's p."}, "notes": ["Our DFT code projects the states on free atoms' orbitals, made orthogonal by Löwdin's method, and our own script averages over energy, so counts and shares are approximate.", "A shell's centre is the mean energy of the middle 80% of its filled states, over all its element's atoms, and its marks are the means around their 10% and 90% points. Its count includes its share of the bonds, so a formally empty shell has one too.", "What a shell has below the lowest energy that is counted, as in the 2s bands of N, O and F, is left out, so its count can be short.", "Energies are from the valence-band top, and states are counted down to −12 eV, or −17 for Rb 4p. A shell may have gaps between its marks, so its centre is a mean and needn't be a level. Weight in a distant band can pull a mark far out, and the centre too.", "The shares of the highest filled and the lowest empty state are means over any states that are degenerate with them. Those within 0.3 eV can differ, since a flatter band nearby can outweigh that state.", "These states are calculated without spin–orbit coupling, which would split Br 4p and Rb 4p.", "The remaining notes are on the crystal's structure and ground state.", "The gap in r²SCAN is typically 20 to 30% too narrow, by our tests."], "caution": "Some of these results are doubtful; see the notes after them.", "values": {"filled_shells": {"Rb 4p": {"electrons_per_atom": 6.0, "centre_eV": -8.68, "lower_mark_eV": -8.8, "upper_mark_eV": -8.5}, "B 2p": {"electrons_per_atom": 1.1, "centre_eV": -5.28, "lower_mark_eV": -7.6, "upper_mark_eV": -2.5}, "O 2p": {"electrons_per_atom": 4.9, "centre_eV": -3.18, "lower_mark_eV": -7.6, "upper_mark_eV": -0.6}, "Br 4p": {"electrons_per_atom": 5.7, "centre_eV": -0.15, "lower_mark_eV": -0.4, "upper_mark_eV": 0.0}}, "shares_within_0.3_eV_of_the_valence_band_top_percent": {"Br 4p": 65, "O 2p": 32, "the rest": 3}, "shares_within_0.3_eV_of_the_conduction_band_bottom_percent": {"O 2p": 2, "B 2p": 1, "Br 4p": 1, "the rest": 96}, "shares_of_the_highest_filled_state_percent": {"Br 4p": 55, "O 2p": 43, "the rest": 1}, "shares_of_the_lowest_empty_state_percent": {"O 2p": 1, "B 2p": 1, "the rest": 98}}, "structure": {"cell": {"a": 12.754, "b": 9.521, "c": 8.488}, "sites": [["Rb", "4a", 0, 0, 0], ["Na", "4b", 0, 0, 0.5], ["Na", "4c", 0.2018, 0.25, 0.248], ["B", "4c", 0.17, 0.25, 0.6089], ["B", "4c", 0.4744, 0.25, 0.8021], ["B", "8d", 0.1926, 0.6134, 0.2808], ["B", "8d", 0.235, 0.0116, 0.5333], ["O", "4c", 0.0804, 0.25, 0.7106], ["O", "4c", 0.2692, 0.25, 0.7067], ["O", "8d", 0.0785, 0.6252, 0.3017], ["O", "8d", 0.1719, 0.126, 0.5051], ["O", "8d", 0.2089, 0.4992, 0.1699], ["O", "8d", 0.2468, 0.5932, 0.4274], ["Br", "4c", 0.444, 0.25, 0.2275]], "relaxed_in": "r²SCAN", "starting_structure": "a measured one from the Crystallography Open Database"}, "ground_state": {"method": "r²SCAN", "program": "our DFT code", "energy_above_hull_meV_per_atom": 0, "magnetic_order": "none"}, "notes_on_the_results": {"notes": ["The highest energy at which Rb 4p holds most of the states is −8.54 eV, with no empty range between that and the next filled states.", "The rest of the states lies in shells that aren't named, such as most elements' outer s, or in no orbital, as between the atoms. At the conduction-band bottom it is so large that the named shells are a poor description. Most metals' empty p shells aren't projected on, so their neighbours' counts and shares take in part of that weight."]}, "run_times": {"this_property": ["Our DFT code, r²SCAN single point with density of states (80 atoms, 3×3×3 k-mesh, 210-point k-mesh for the density of states): 4.5 min on 16 vCPUs (Intel Xeon)."]}}